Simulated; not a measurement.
{"formula": "LaY2Pt", "space_group": "Cmcm", "property": "magnetic ground state among collinear orders", "method": {"name": "r²SCAN", "program": "dft", "known_error": "On metals with no moment on V to Ni or in an f shell in our tests, it told rightly whether a magnet has a net moment or is an antiferromagnet in 4 of 7, gave moments to 7 of 18 that have no magnetic order, and made weak magnets' moments several times too large. Its competing phases and elements may have used any of our builds. Put on one zero, their energies agreed within 0.13 meV per atom in nine of ten, but about one magnetic run in fifty ended in another state."}, "notes": ["The moments are spins alone, and a site's is that within a sphere whose radius is about 0.4 of its atom's shortest bond.", "The values with spin–orbit coupling rest on a further run, with no atom moved and the spins started along c. All the others leave it out.", "The polarisation is averaged over about 0.1 eV."], "caution": "Some of these results are doubtful; see the notes after them.", "structure": {"cell": {"a": 3.84, "b": 12.71, "c": 9.685}, "sites": [["La", "4c", 0, 0.0757, 0.25], ["Y", "8f", 0, 0.3573, 0.0679], ["Pt", "4c", 0, 0.7599, 0.25]], "relaxed_in": "r²SCAN", "starting_structure": "a calculated one from the Alexandria database"}, "values": {"magnetic_order": "ferromagnetic", "kind_of_order_is_decided_in_this_method": false, "net_moment_μB_per_formula_unit": 1.05, "magnetisation_T": 0.1, "site_moments_μB": {"La": 0.13, "Y": 0.12}, "spin_polarisation_at_fermi_level_percent": 26, "with_spin_orbit": {"net_spin_moment_μB_per_formula_unit": 1.05}, "without_it_on_the_same_k_points": {"net_spin_moment_μB_per_formula_unit": 1.08}, "list_of_orders": [{"order": "parallel spins", "energy_meV_per_magnetic_atom": 0}, {"order": "no moments", "energy_meV_per_magnetic_atom": 24}]}, "ground_state": {"method": "r²SCAN", "program": "dft", "energy_above_hull_meV_per_atom": 53}, "notes_on_the_results": {"notes": ["By their coarse meshes of k-points, the list's energies can be several meV off.", "Another structure of this formula, one from Alexandria in space group Pnma, lies 30 meV per atom below the crystal.", "The magnetic order is undecided, since a rougher run with opposed spins, which are slight within the atomic spheres, ended near or below parallel spins and wasn't followed up. The values are for the lowest of the other states. DFT often gives a metal weak moments that the real one lacks, so this one's may not be real.", "No state is clearly lower than this one, of those found from ten collinear starts. The list's distances and energies, per La or Y atom, are from rougher runs with fewer k-points, on the structure relaxed from parallel spins. With the two compared states relaxed and with the full k-points, the best other state lies 23 meV per La or Y atom higher. One rougher run, whose opposed spins are slight within the atomic spheres, ended 4.0 meV per La or Y atom above parallel spins, and isn't counted among the other states. So parallel spins may lead by less or not at all."]}}